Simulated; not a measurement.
{"what": "Modifying a surface, as before an etch: added HF, on bare Cu₂O(111)", "coverage": "6 HF molecules in the cell, which is 4.8 per nm², or 3/2 for each (1×1) cell of the unreconstructed face", "series": "The coverage changes, through 1, 3, 6, 9, 12 and 18 in the cell.", "method": "Plane-wave PAW DFT in our DFT code, with a smooth cutoff centred on 570 eV, a Γ-centred 2×2 mesh, a dipole correction, and Gaussian smearing of 0.02 eV, extrapolated to zero. Slabs and gases were relaxed in r²SCAN+rVV10. RPBE, rev-vdW-DF2 and HSE06 are single points on the r²SCAN+rVV10 structures and lattice, and of those only rev-vdW-DF2 has dispersion. The cell keeps the untreated lattice, so a modified layer can be strained. Energies have no zero-point, thermal or spin–orbit terms, and none is a barrier. Each slab's energy had a search for lower electronic states, spin-polarised ones included (a lighter one in HSE06). Each gas is the lowest of a few shapes, in each functional's own lowest spin, which needn't be the measured ground state.", "starting_surface": "Cu₆₄O₃₂, over 124.0 Å². The slab was cut from the bulk crystal, with 4 trilayers, of which the lowest 2 are held. Its back is bare and relaxed. This is the stoichiometric face, whose singly bonded Cu have sunk sideways, 1.6 Å from their sites, and move easily. A face without them may be more stable, and wasn't tried.", "search": "Basin hopping with short anneals, on the learned potentials PET-MAD-XS and PET-MAD-S (1.6), which have no spin, tried 10,760 structures, with the added atoms on the surface, in its bonds and beneath it. From the lowest, 200 more were tried on another learned potential. The lowest structures with other added elements were also tried here, first on a learned potential. The surface's own atoms could move, but none was added or lost. A structure didn't count if a molecule had come off (but for a hydride that hydrogen bonds hold), if two like added atoms had bonded, if one lay among the held atoms, or if it stood over 6 Å above the starting top. DFT calculated 20 of them and relaxed 7, with PET-MAD-S choosing the optimiser's steps. The lowest in this cell needn't be the real surface's form, nor one that it can reach.", "known_errors": "This surface's values haven't been checked against measurements. On elemental metals, r²SCAN+rVV10 overbound 14 measured adatoms by a mean 12% of their bonds (0.41 eV), and RPBE erred by 5%. Against nine measured enthalpies of reactions among main-group gases, the bare electronic energies were off by a mean 2% (0.16 eV) in r²SCAN+rVV10, 8% in RPBE, 5% in rev-vdW-DF2 and 2% in HSE06. Against four of tungsten's fluorides, which also lack spin–orbit coupling, r²SCAN+rVV10 overbound by a mean 7% (0.9 eV). Removal energies haven't been checked against measurements, and aren't etch rates. They can jump by several eV between coverages, with how well the hole heals. Of about 1,600 whose remaining atoms another calculation also reached, a fifth were over 10% lower with the rest in its lowest known form. RPBE's removal energies can be far below the others'. In one test each on Si, TiN and HfO₂, relaxing the slabs in RPBE at its own volume raised them by 1, 5 and 19% (up to 0.65 eV), which closed under a fifth of that difference. A second search, twice as hard and from another seed, ended over 0.05 eV a cell above or below the first in 3 of 78 plain overlayers, and in 33 of 76 rebuilt layers. Those 33 differed by a median 3% of the mean reaction energy (0.04 eV), and four by over 10%. On the same structures and one k-point, VASP differed from our DFT code by a mean 0.7% in both 173 reaction energies (0.01 eV) and 100 removal energies (0.03 eV). Lower structures can still have been missed. A rebuilt layer's shift of levels depends on the structure that its search ended in, which all the methods share. In 76 such layers a second search moved it by a mean 22% (0.24 eV) in r²SCAN+rVV10, and by up to 2 eV, with a change of sign. It moved 78 plain overlayers' shifts by a mean 4%, and seven of those by 0.05 to 0.5 eV. ", "lowest_structure_in_r²SCAN+rVV10": "Back bonds broken in the cell: 6. Added atoms that lie beneath a neighbour, other than H on N, O or a halogen: 0. Atoms other than H, N, O, S and halogens that lie over 1.2 Å from the starting places that they best match: 2 Cu (up to 1.5 Å). Still whole: 2 of the 6 HF. New bonds among the surface's own atoms: 11 Cu–Cu.", "reaction_energies_eV (negative is downhill)": [{"reaction": "HF(g) → HF(surface, split or whole)", "mean_from_the_starting_surface": {"r²SCAN+rVV10": -1.08, "RPBE": -0.67, "rev-vdW-DF2": -0.95, "HSE06": -1.06}, "methods_on_its_sign": "they agree", "mean_from_3_to_6_in_the_cell": {"r²SCAN+rVV10": -1.01, "RPBE": -0.56, "rev-vdW-DF2": -0.91, "HSE06": -1.32}}], "taking_off_an_atom": {"about": "The energy to take one atom of the surface into the gas, alone or with ligands from within 5 Å. PET-MAD-S ranked up to 12 unlike atoms that have enough within that reach, mostly with only their own and the nearest others, and DFT relaxed what the easiest of those left behind. That had no further search, so each value is an upper bound on its reaction's energy in this cell. A lone atom was taken from a modified site. Bonds and moves are net changes, since a like atom can drop into the hole. Only these products were tried.", "from_this_surface": [{"leaves_as": "CuF(g)", "its_unpaired_electrons_in_r²SCAN+rVV10": 0, "energy_eV": {"r²SCAN+rVV10": 3.52, "RPBE": 2.15, "rev-vdW-DF2": 2.94, "HSE06": 2.78}, "methods_on_the_sign": "they agree", "bonds_cut": {"Cu–O": 1, "Cu–Cu": 4}, "its_ligands": "It had 1 of its 1 ligand already.", "atoms_tried": 7, "largest_move_of_the_rest_Å": 0.32}, {"leaves_as": "H₂O(g)", "its_unpaired_electrons_in_r²SCAN+rVV10": 0, "energy_eV": {"r²SCAN+rVV10": 1.36, "RPBE": 1.22, "rev-vdW-DF2": 1.52, "HSE06": 1.89}, "methods_on_the_sign": "they agree", "bonds_cut": {"Cu–O": 3, "F–H": 1}, "net_bonds_gained_by_the_rest": {"Cu–F": 3}, "its_ligands": "It had 1 of its 2 ligands, and took 1 from other atoms.", "atoms_tried": 5, "largest_move_of_the_rest_Å": 2.21}]}, "the_modified_layer": {"about": "All in r²SCAN+rVV10, as means over each group. For the surface's own atoms, two numbers are the values before and after the modification. Bonds are judged by distance. A back bond joins two of the starting surface's atoms, other than H and terminal groups, and counts as broken once it's 25% longer or another atom has gone into it. ICOHP (more negative for a stronger covalent bond, and not a bond energy) and the bond order ICOBI come from our DFT code's own, still provisional projection, and compare only between bonds of the same elements. Bader's charges are left out where their basins are in doubt. Löwdin's depend on the projection, and show only trends.", "added_atoms": [{"atoms": "4 F, bonded to 1 Cu", "height_over_those_Å": 1.73, "Bader_charge_e": -0.73, "Löwdin_charge_e": -0.64, "F–Cu": {"length_Å": 1.798, "ICOHP_eV": -2.78, "ICOBI": 0.33}}, {"atoms": "2 F, bonded to 1 H", "height_over_those_Å": 0.39, "Bader_charge_e": -0.77, "Löwdin_charge_e": -0.47, "F–H": {"length_Å": 1.0, "ICOHP_eV": -8.02, "ICOBI": 0.54}}, {"atoms": "4 H, bonded to 1 O", "height_over_those_Å": 0.97, "Bader_charge_e": 0.66, "Löwdin_charge_e": 0.44, "H–O": {"length_Å": 0.985, "ICOHP_eV": -9.1, "ICOBI": 0.71}}, {"atoms": "2 H, bonded to 1 F", "height_over_those_Å": -0.39, "Bader_charge_e": 0.75, "Löwdin_charge_e": 0.47, "H–F": {"length_Å": 1.0, "ICOHP_eV": -8.02, "ICOBI": 0.54}}], "lowest_and_highest_added_atom_over_the_starting_top_Å": [0.9, 2.24], "mean_distance_to_the_nearest_like_added_atom_Å": {"F": 3.29, "H": 2.81}, "the_surface's_atoms": [{"atoms": "4 Cu, bonded to 1 F of the added atoms", "rise_Å": 0.52, "Bader_charge_e": [0.32, 0.6], "change_of_Löwdin_charge_e": 0.18, "back_bonds_an_atom": {"before": 5.0, "kept": 3.5, "broken": 1.5, "new": {"Cu": 2.0}}, "kept_back_bonds": {"to": "Cu, O", "length_Å": [2.372, 2.598], "ICOHP_eV": [-1.26, -1.07], "ICOBI": [0.206, 0.142]}}, {"atoms": "4 O, bonded to 1 H of the added atoms", "rise_Å": 0.13, "Bader_charge_e": [-1.08, -1.2], "change_of_Löwdin_charge_e": 0.13, "back_bonds_an_atom": {"before": 3.0, "kept": 3.0}, "kept_back_bonds": {"to": "Cu", "length_Å": [1.8, 1.863], "ICOHP_eV": [-3.27, -2.55], "ICOBI": [0.43, 0.298]}}], "broken_back_bonds_in_the_cell": 6, "held_by_hydrogen_bonds_alone": {"HF": 2}}, "levels_eV": {"about": "The edges are the highest filled and lowest empty levels on the mesh, from the vacuum over the top face. The whole slab's are often states of its untreated back, so the upper half's take only levels with a third or more of their weight above about the starting slab's middle, and can jump by 1 eV or more as a level crosses that share. They are a thin slab's, which may be surface states, and aren't the bulk's ionisation energy or electron affinity.", "edges": {"r²SCAN+rVV10": {"before": {"whole_slab": [-5.18, -4.31], "upper_half": [-5.18, -4.31]}, "after": {"whole_slab": [-5.81, -4.88], "upper_half": [-5.81, -4.41]}}, "HSE06": {"before": {"whole_slab": [-5.82, -3.77], "upper_half": [-5.82, -3.77]}, "after": {"whole_slab": [-6.64, -4.54], "upper_half": [-6.64, -4.0]}}}, "rise_of_the_vacuum_level_over_the_held_atoms'_potential": {"r²SCAN+rVV10": 0.63, "RPBE": 0.65, "rev-vdW-DF2": 0.61, "HSE06": 0.82}}, "other_structures": {"others_that_r²SCAN+rVV10_relaxed_to_within_0.01_to_0.2_eV_a_cell": 0, "some_with_other_sites_or_bonds (which needn't be the next lowest)": [{"r²SCAN+rVV10_energy_above_this_one_eV_a_cell": 0.27, "added_atoms": "4 F bonded to 1 Cu; 4 H bonded to 1 O; 2 H bonded to 1 F; 1 F bonded to 1 Cu and 1 H; 1 F bonded to 1 H. Broken bonds of the surface's own: 11. New ones: 18."}, {"r²SCAN+rVV10_energy_above_this_one_eV_a_cell": 0.4, "added_atoms": "3 F bonded to 1 Cu; 3 H bonded to 1 F; 3 H bonded to 1 O; 2 F bonded to 1 Cu and 1 H; 1 F bonded to 1 H. Broken bonds of the surface's own: 13. New ones: 20."}]}, "structure": {"about": "Relaxed in r²SCAN+rVV10, in Cartesian Å, and without its 48 deepest atoms.", "cell": [[11.965, 0.0, 0.0], [-5.982, 10.362, 0.0], [0.0, 0.0, 28.0]], "added": ["F 3.83 9.45 12.82", "F -2.16 9.44 12.82", "H 4.60 9.95 12.43", "H -1.38 9.94 12.43", "F 11.59 0.24 11.78", "F 5.62 0.22 11.78", "H 5.70 3.69 11.73", "H -0.29 3.69 11.73", "H 2.98 8.98 11.61", "H -3.00 8.98 11.61", "F 8.64 4.43 11.48", "F 2.66 4.43 11.47"], "others": ["O 5.68 3.66 10.77", "O -0.30 3.66 10.77", "O 2.75 8.84 10.64", "O -3.23 8.84 10.64", "Cu 4.22 2.80 9.99", "Cu 10.20 2.80 9.99", "Cu 7.15 2.80 9.98", "Cu 1.17 2.80 9.98", "Cu 5.68 0.28 9.97", "Cu 11.66 0.29 9.97", "Cu 1.25 8.01 9.97", "Cu 7.23 8.01 9.96", "Cu -0.26 5.32 9.91", "Cu 5.72 5.32 9.91", "Cu 8.69 5.11 9.83", "Cu 2.71 5.11 9.83", "Cu 8.69 0.15 9.83", "Cu 2.71 0.15 9.83", "Cu 4.21 8.04 9.81", "Cu -1.78 8.04 9.80", "O -0.24 7.10 9.47", "O 5.74 7.10 9.47", "O 2.69 1.93 9.45", "O 8.67 1.93 9.45", "O 5.74 0.34 8.14", "O 11.72 0.34 8.14", "O 8.74 5.57 8.06", "O 2.75 5.57 8.06", "Cu -0.19 7.19 7.65", "Cu 5.79 7.19 7.65", "Cu 2.77 2.02 7.64", "Cu 8.75 2.02 7.64", "Cu -0.24 2.10 7.53", "Cu 5.74 2.10 7.53", "Cu -1.75 9.83 7.49", "Cu 4.23 9.83 7.49", "Cu 1.26 9.86 7.49", "Cu -4.72 9.86 7.49", "Cu 2.76 7.32 7.48", "Cu -3.22 7.32 7.48", "Cu -1.71 4.67 7.47", "Cu 4.27 4.67 7.47", "Cu 1.24 4.67 7.46", "Cu 7.22 4.67 7.46", "O -0.24 3.79 6.77", "O 5.74 3.79 6.77", "O -3.24 9.02 6.75", "O 2.74 9.02 6.75"]}, "beyond_DFT": {"method": "The RPA is exact exchange and the random-phase approximation's correlation on PBEsol's orbitals, in our DFT code, as single points without spin on the r²SCAN+rVV10 structures, and rSE adds renormalised single excitations. The slabs have one shifted k-point, or 2×2 where that needed a large correction, and 10 Å or more of vacuum, and the response a cutoff of 200 eV, with our DFT code's own corrections for the mesh and that cutoff. A 2×2 mesh moved three such energies by at most 2%, and six with large corrections by 1 to 22% (about 0.02 eV at most). 400 eV moved three on Si(100) by about 1%. These values haven't been checked against measurements.", "k_mesh": "1×1", "reaction": "HF(g) → HF(surface, split or whole)", "mean_from_the_starting_surface_eV": {"RPA": -1.03, "RPA+rSE": -1.18}}, "run_times": ["r²SCAN+rVV10 relaxation of the starting surface in our DFT code, with other functionals' single points (96 atoms): 4,288 s on 16 vCPUs (Intel Xeon).", "r²SCAN+rVV10 relaxations of a gas in our DFT code, with other functionals' single points, 3 runs (2 to 3 atoms): 533 to 1,851 s each on 8 vCPUs (AMD EPYC, Intel Xeon).", "r²SCAN+rVV10 relaxations with the treatment undone, in our DFT code (96 atoms): 680 s on 16 vCPUs (AMD EPYC 9755).", "HSE06 single points in our DFT code, from r²SCAN+rVV10's states (96 atoms): 1,711 s on 32 vCPUs (AMD EPYC).", "basin hopping on the learned potentials PET-MAD-XS and PET-MAD-S (1.6), 2 runs (108 atoms): 1,815 to 2,214 s each on 16 vCPUs (Intel Xeon).", "random changes to structures, with no calculation: 9 s on 4 vCPUs (AMD EPYC).", "relaxations with a learned potential, and not DFT, 2 runs (108 atoms): 2 to 37 s each on one shared H100.", "r²SCAN+rVV10 relaxations of a coverage's candidates in our DFT code, with other functionals' single points (108 atoms): 18,564 s on 16 vCPUs (Intel Xeon).", "r²SCAN+rVV10 relaxations of the surfaces that products leave behind, in our DFT code, with other functionals' single points (105 atoms): 11,026 s on 16 vCPUs (Intel Xeon).", "HSE06 single points in our DFT code, from r²SCAN+rVV10's states (105 atoms): 166 s on one H100.", "the RPA on PBEsol's orbitals, in our DFT code, 2 runs (96 to 108 atoms): 60 to 66 s each on one H100.", "the RPA on PBEsol's orbitals, in our DFT code (2 atoms): 10 s on one H200."]}